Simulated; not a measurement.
{"formula": "NdGaO3", "space_group": "Pnma", "property": "the optical frequencies, with the atoms that move in each", "method": {"name": "lattice dynamics at Γ, starting from the crystal as relaxed in HSE06+D3", "program": "our DFT code", "run_in": "HSE06+D3", "as_run": ["Our DFT code calculated the vibrations at Γ by perturbation theory in HSE06+D3, for the relaxed crystal. The force constants come from a coarser k-mesh than usual, and are corrected by the change that r²SCAN shows between the two."], "in_general": "The harmonic frequencies at the zone centre of the primitive cell are calculated in the ground state's own method and magnetic order, for a metal or an insulator. They leave out the longitudinal shift, anharmonicity and the rest of the zone, so they can't show that a crystal is stable. Against 15 or more crystals' measurements, r²SCAN's and HSE06's highest frequency was typically 2 or 3% off, more if soft. Our DFT code gives the force constants, or VASP the forces on displaced atoms, from which our own scripts take them. The scripts impose the crystal's symmetry and the acoustic sum rule, and find the modes.", "caveats": ["Our PAW files hold the 4f electrons of Nd in the core, as those of a trivalent ion, so its 4f moments and levels are left out unless a method treats that shell by name."]}, "notes": ["Our DFT code calculated the vibrations at Γ by perturbation theory in HSE06+D3, for the relaxed crystal. The force constants come from a coarser k-mesh than usual, and are corrected by the change that r²SCAN shows between the two."], "structure": {"cell": {"a": 5.472, "b": 7.647, "c": 5.383}, "sites": [["Nd", "4c", 0.0456, 0.25, 0.4891], ["Ga", "4a", 0, 0, 0], ["O", "4c", 0.4822, 0.25, 0.5806], ["O", "8d", 0.2109, 0.5431, 0.7113]], "relaxed_in": "HSE06+D3", "starting_structure": "a measured one from the Crystallography Open Database"}, "values": {"lowest_optical_vibration_at_Γ_in_cm⁻¹": 98, "highest_vibration_at_Γ_without_the_longitudinal_shift_in_cm⁻¹": 730}, "notes_on_the_results": {"notes": ["Optical vibrations at Γ in cm⁻¹, each with the element that has the largest share of its kinetic energy: 98 (88% Nd), 103 (92% Nd), 116 (98% Nd), 124 (78% Nd), 125 (77% Nd), 153 (99% Nd), 155 (89% Nd), 163 (100% Nd), 171 (80% Ga), 174 (75% Ga), 178 (92% Nd), 184 (42% Nd), 185 (40% Ga), 187 (46% Ga), 201 (95% Ga), 214 (100% O), 239 (84% O), 243 (100% O), 252 (72% Ga), 267 (71% Ga), 278 (59% O), 283 (62% Ga), 291 (62% O), 297 (65% O), 303 (71% Ga), 306 (67% Ga), 308 (58% Ga), 310 (100% O), 317 (71% Ga), 331 (69% O), 347 (99% O), 360 (97% O), 364 (76% O), 366 (84% O), 371 (95% O), 378 (90% O), 383 (98% O), 396 (87% O), 426 (100% O), 428 (100% O), 430 (100% O), 448 (90% O), 470 (99% O), 476 (96% O), 480 (100% O), 491 (100% O), 542 (100% O), 553 (88% O), 576 (95% O), 579 (96% O), 592 (97% O), 601 (97% O), 609 (97% O), 624 (98% O), 654 (98% O), 700 (100% O), 730 (100% O). In a polar crystal these are the transverse frequencies.", "Each element's frequency in cm⁻¹, if one of its atoms moved in every primitive cell, all in step, with the other atoms held, as a root mean square over sites and directions: Nd 158, Ga 266 and O 453. The root mean square of all the frequencies at Γ, with the three acoustic ones as zero, is 377 cm⁻¹."]}, "run_times": {"this_calculation": ["Our DFT code, HSE06+D3 DFPT Γ-point phonons with their ground state (20 atoms, 3×3×3 k-mesh): 15 min on 16 vCPUs (AMD EPYC).", "Our DFT code, r²SCAN DFPT Γ-point phonons with their ground state, 2 runs (20 atoms): 87 s (36 k-points) and 2.2 min (3×3×3 k-mesh) on 16 vCPUs.", "Together these used 5.0 vCPU-hours."]}}